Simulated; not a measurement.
{"formula": "Y2Rh2Si", "space_group": "C2/c", "property": "Bader charges", "method": {"name": "r²SCAN, with Bader's analysis of the density", "program": "our DFT code", "known_error": "In our tests on over 100 crystals, our DFT code's and VASP's mean charges of an element differed by 0.01 e in the median, and by about 0.3 e at most, in perchlorates, where our DFT code's match a calculation with all the electrons."}, "notes": ["A Bader charge is not an oxidation state: in a salt it's usually smaller, and in an alloy it also counts how the atoms share the space.", "Our own script averages the atoms' charges, and gives any maximum of the density on a bond between two like atoms of a non-metal or metalloid to those atoms.", "Electrons between the atoms, as in an electride, count as an atom's unless the density has a maximum there."], "structure": {"cell": {"a": 9.87, "b": 5.412, "c": 7.47, "beta": 102.77}, "sites": [["Y", "8f", 0.1489, 0.1375, 0.1491], ["Rh", "8f", 0.1268, 0.3698, 0.5046], ["Si", "4e", 0, 0.6259, 0.25]], "relaxed_in": "r²SCAN", "starting_structure": "a calculated one from the Alexandria database"}, "values": {"mean_charges_e": {"Y": 1.64, "Rh": -1.55, "Si": -0.19}, "mean_basin_volumes_Å3": {"Y": 15.6, "Rh": 23.6, "Si": 18.8}}, "ground_state": {"method": "r²SCAN", "program": "our DFT code", "energy_above_hull_meV_per_atom": 45, "magnetic_order": "none"}, "run_times": {"this_property": ["Our DFT code, r²SCAN single point with Bader charges (10 atoms, 486 k-points): 14 s on 16 vCPUs (AMD EPYC)."]}}